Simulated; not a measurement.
{"material": "amorphous SiO₂/largely crystalline HfO₂ with an oxide layer of 50% Be and 50% Ga", "family": "dipole layers between amorphous silica and largely crystalline hafnia", "design": {"dopant": "Be", "codopant": "Ga", "share": 50}, "added_cations_1e14_per_cm2": {"Be": 3.63, "Ga": 3.63}, "method": "Learned potentials made this structure. NEP89 quenched the two films, and PET-MAD relaxed them, and then, with every mass set to 25 u, melted the middle of the stack at 5000 K, held it at 3200 K for 4.5 ps, cooled it to 1400 K in 9 ps and then to 100 K, and relaxed it. r²SCAN at 500 eV (PAW, Γ point, dipole correction) then relaxed it for up to 12 steps, towards 0.12 eV/Å. Atoms tagged 0 stayed where the potentials put them, and those tagged 2 moved as one body. The undoped stacks' and crystalline oxides' values were calculated beforehand in the DFT code, with the same PAW files. A threshold shift is the vacuum step of a blank, which is the same stack with a layer of HfO₂, less this stack's.", "check_against_measurements": "This method missed its check: for six elements, differences between mean shifts were 0.32 V off, where 0.25 was allowed and predicting no change gives 0.44. That supports a large change's direction, and not its size. The other quantities are unchecked. No measured shift was compared for Be. No measured shift was compared for Ga.", "limits": "There is no silicon channel, gate metal or fixed charge, and the layer was put at the interface by hand. The potentials have no explicit long-range electrostatics. PET-MAD's energies favour large dipoles more than r²SCAN's do, so it probably exaggerates differences between layers. The slab's free faces can set its gap. The melt's height is fixed by an assumed volume for each oxide, which the added thickness mostly repeats.", "note": "This is one small glass. Its step scatters from glass to glass by 0.6 to 1.2 V, depending on the layer, so only the mean of many is a prediction. A state's shares are as the DFT code divides it among the atoms, and another division would give other shares.", "zero_of_the_shifts": "The blank only adds HfO₂ to HfO₂, which should shift nothing, yet its vacuum step lies 0.26 ± 0.05 V from that of the stack with no layer, for an unknown cause. So the zero of these shifts is unsure by about that much, and those from the blank were mostly more negative than the measured ones.", "threshold_shift_of_all_cells_V": {"mean": 0.03, "standard_error": 0.076, "cells": 126, "mean_from_the_stack_with_no_layer": 0.293}, "r2SCAN": {"vacuum_step_hafnia_less_silica_eV": -1.121, "slab_gap_eV": 3.955, "highest_filled_state_shares": {"Si": 0.0, "O": 0.94, "Hf": 0.03, "Be": 0.02, "Ga": 0.01}, "lowest_empty_state_shares": {"Si": 0.0, "O": 0.39, "Hf": 0.6, "Be": 0.0, "Ga": 0.0}, "threshold_shift_V": 0.159, "largest_force_left_eV_per_angstrom": 0.071, "dopants": {"Be": {"effective_coordination_number": 3.14, "oxygen_bond_angstrom": 1.592, "share_of_its_oxygens_on_Si": 0.25, "share_of_its_oxygens_on_Hf": 0.83}, "Ga": {"effective_coordination_number": 4.11, "oxygen_bond_angstrom": 1.856, "share_of_its_oxygens_on_Si": 0.19, "share_of_its_oxygens_on_Hf": 0.88}}, "Si_O_Si_bridges": 43, "oxygens_on_one_Si": 10, "O_O_bonds": 0}, "structure_from_the_learned_potentials": {"cell_angstrom": [10.5, 10.5, 28.0], "elements": "Si O Si O O Si Si O Si O O O O Si O Si O O O O Si O Si O O Si Si Si O O O O Si O O Si O O O Si O O O Si O Si O O O O O O O Si Si O O O O O O O Si Si Si O Si O O Si O O Hf Hf Hf Hf Hf O O O Hf Hf O Hf Hf O O O O O O Hf O O O O O O Hf Hf O Hf O O O O O O Hf O O O Hf O Hf O Hf Hf O O O O O Hf O Hf O O O O O Hf Hf O Hf Hf O O O O O O O O O O Be O Ga O Ga Be Ga Ga O O O O O Be O Be", "tags": "111100101001000000000101111000010101001010100010101100110001111111110011222122222111221121121212111112121112121222121121221212121221122121112122111111111111111111", "positions_angstrom": [[7.093, 4.789, 9.25], [2.87, 1.394, 12.481], [2.404, 0.364, 13.718], [3.471, 9.72, 14.007], [0.617, 8.298, 5.935], [5.634, 7.336, 8.616], [5.64, 4.784, 11.74], [6.863, 6.361, 9.066], [10.062, 9.402, 13.655], [8.092, 10.269, 8.012], [0.619, 5.64, 6.071], [4.91, 7.826, 9.94], [3.835, 1.949, 5.445], [0.667, 4.243, 6.901], [4.625, 6.351, 7.79], [8.202, 0.136, 6.417], [4.425, 3.103, 7.687], [7.179, 9.641, 5.605], [0.771, 4.534, 8.5], [8.822, 2.155, 8.646], [4.677, 1.736, 8.525], [5.739, 4.476, 10.139], [8.435, 2.931, 7.279], [2.532, 8.969, 9.735], [6.887, 4.013, 12.415], [2.55, 4.559, 11.614], [2.538, 1.715, 10.86], [1.352, 7.004, 6.531], [7.817, 1.752, 6.294], [5.42, 7.312, 5.444], [9.778, 3.491, 6.579], [10.418, 9.064, 10.397], [3.579, 0.453, 6.088], [8.92, 10.215, 12.866], [2.006, 3.444, 6.468], [3.764, 8.648, 10.724], [9.753, 10.49, 5.937], [1.272, 7.04, 8.165], [3.183, 7.705, 11.941], [5.799, 8.831, 6.01], [4.465, 9.923, 11.375], [2.869, 7.014, 5.983], [1.897, 3.192, 11.05], [7.788, 0.97, 9.06], [6.238, 1.427, 8.849], [0.658, 9.84, 6.433], [8.303, 4.319, 10.224], [2.009, 0.063, 5.878], [10.463, 6.491, 10.392], [0.725, 9.852, 8.042], [8.094, 0.379, 10.496], [8.773, 2.282, 12.082], [3.978, 0.544, 7.666], [3.627, 3.347, 6.291], [9.854, 7.775, 11.218], [1.416, 0.723, 10.275], [5.976, 8.555, 7.603], [4.214, 4.76, 5.692], [7.401, 4.099, 7.802], [0.335, 5.844, 14.999], [10.346, 8.017, 12.789], [3.849, 1.827, 9.933], [8.392, 3.816, 11.77], [1.078, 5.917, 9.358], [8.045, 0.815, 12.063], [4.162, 4.113, 12.063], [1.129, 9.762, 9.596], [8.25, 7.615, 11.325], [4.566, 9.791, 5.527], [4.319, 6.324, 6.187], [6.523, 0.834, 12.504], [2.346, 5.596, 10.384], [6.883, 4.364, 21.024], [9.47, 2.611, 22.123], [4.22, 9.614, 22.116], [5.679, 6.151, 18.32], [9.472, 9.611, 22.121], [8.324, 0.865, 22.549], [5.474, 6.112, 20.54], [2.752, 6.113, 20.736], [1.636, 4.364, 21.027], [4.147, 7.954, 13.583], [6.847, 4.458, 18.897], [5.511, 2.709, 18.426], [9.47, 6.11, 22.122], [5.514, 4.367, 22.5], [4.102, 1.896, 17.439], [1.56, 0.934, 18.902], [0.264, 7.866, 22.489], [6.722, 7.853, 18.971], [1.444, 4.3, 18.965], [1.637, 7.865, 21.019], [9.298, 9.367, 17.732], [8.322, 4.364, 22.551], [5.953, 8.796, 13.221], [0.263, 4.36, 22.497], [1.58, 2.78, 17.004], [9.184, 0.984, 19.078], [9.131, 5.446, 14.333], [2.545, 8.025, 17.228], [9.467, 4.112, 18.181], [6.886, 7.859, 21.021], [1.349, 7.724, 18.836], [2.749, 2.616, 20.739], [9.352, 6.685, 17.247], [3.733, 9.796, 17.444], [1.407, 9.58, 16.556], [0.225, 2.606, 20.541], [0.09, 2.391, 18.393], [8.004, 6.11, 20.729], [6.408, 0.763, 18.802], [5.471, 2.622, 20.54], [6.887, 0.864, 21.021], [2.749, 9.615, 20.728], [8.102, 7.911, 16.401], [5.513, 0.866, 22.488], [2.395, 0.875, 17.063], [5.464, 9.394, 18.389], [8.323, 7.857, 22.549], [8.214, 4.011, 15.158], [7.999, 2.616, 20.734], [3.073, 7.868, 22.546], [3.182, 4.319, 15.534], [4.22, 2.616, 22.126], [6.8, 9.47, 16.884], [1.634, 0.864, 21.022], [10.136, 1.062, 16.762], [3.073, 0.862, 22.547], [7.977, 7.114, 14.365], [0.222, 9.615, 20.535], [5.514, 7.864, 22.492], [8.079, 0.628, 17.24], [3.605, 3.099, 14.082], [3.073, 4.367, 22.556], [4.222, 6.115, 22.125], [0.261, 5.951, 18.396], [5.472, 9.61, 20.533], [3.162, 7.223, 15.178], [7.202, 2.707, 17.245], [7.725, 0.989, 15.345], [0.229, 6.109, 20.542], [1.89, 5.968, 17.079], [0.263, 0.859, 22.495], [7.996, 9.611, 20.739], [2.617, 1.466, 14.91], [9.403, 4.808, 12.509], [5.63, 10.137, 12.35], [5.387, 2.86, 14.588], [7.09, 2.627, 15.163], [9.636, 9.138, 15.21], [2.695, 4.199, 17.45], [7.985, 3.92, 17.946], [2.077, 5.707, 14.998], [7.144, 7.492, 12.733], [5.659, 6.276, 12.439], [4.243, 7.546, 18.234], [0.917, 10.313, 13.567], [2.186, 4.798, 13.174], [4.391, 4.48, 18.136], [10.363, 9.926, 16.522], [6.606, 6.571, 16.663], [9.729, 10.017, 19.163]]}, "structure_after_r2SCAN": {"cell_angstrom": [10.5, 10.5, 28.0], "elements": "Si O Si O O Si Si O Si O O O O Si O Si O O O O Si O Si O O Si Si Si O O O O Si O O Si O O O Si O O O Si O Si O O O O O O O Si Si O O O O O O O Si Si Si O Si O O Si O O Hf Hf Hf Hf Hf O O O Hf Hf O Hf Hf O O O O O O Hf O O O O O O Hf Hf O Hf O O O O O O Hf O O O Hf O Hf O Hf Hf O O O O O Hf O Hf O O O O O Hf Hf O Hf Hf O O O O O O O O O O Be O Ga O Ga Be Ga Ga O O O O O Be O Be", "tags": "111100101001000000000101111000010101001010100010101100110001111111110011222122222111221121121212111112121112121222121121221212121221122121112122111111111111111111", "positions_angstrom": [[7.091, 4.787, 9.252], [2.829, 1.377, 12.425], [2.369, 0.322, 13.642], [3.452, 9.69, 13.921], [0.617, 8.298, 5.935], [5.634, 7.336, 8.616], [5.593, 4.736, 11.688], [6.863, 6.361, 9.066], [10.008, 9.392, 13.592], [8.092, 10.269, 8.012], [0.619, 5.64, 6.071], [4.916, 7.828, 9.938], [3.835, 1.949, 5.445], [0.667, 4.243, 6.901], [4.625, 6.351, 7.79], [8.202, 0.136, 6.417], [4.425, 3.103, 7.687], [7.179, 9.641, 5.605], [0.771, 4.534, 8.5], [8.822, 2.155, 8.646], [4.677, 1.736, 8.525], [5.716, 4.451, 10.087], [8.435, 2.931, 7.279], [2.512, 8.927, 9.714], [6.779, 3.908, 12.388], [2.529, 4.523, 11.536], [2.513, 1.701, 10.809], [1.352, 7.004, 6.531], [7.817, 1.752, 6.294], [5.42, 7.312, 5.444], [9.778, 3.491, 6.579], [10.392, 9.031, 10.346], [3.579, 0.453, 6.088], [8.874, 10.225, 12.826], [2.006, 3.444, 6.468], [3.756, 8.652, 10.695], [9.753, 10.49, 5.937], [1.272, 7.04, 8.165], [3.195, 7.705, 11.919], [5.799, 8.831, 6.01], [4.426, 9.963, 11.297], [2.869, 7.014, 5.983], [1.851, 3.172, 10.969], [7.788, 0.97, 9.06], [6.238, 1.427, 8.849], [0.658, 9.84, 6.433], [8.273, 4.327, 10.268], [2.009, 0.063, 5.878], [10.458, 6.454, 10.389], [0.725, 9.852, 8.042], [8.093, 0.401, 10.497], [8.752, 2.304, 12.121], [3.978, 0.544, 7.666], [3.627, 3.347, 6.291], [9.823, 7.752, 11.173], [1.402, 0.695, 10.248], [5.976, 8.555, 7.603], [4.214, 4.76, 5.692], [7.401, 4.099, 7.802], [0.363, 6.001, 14.686], [10.293, 8.023, 12.729], [3.842, 1.837, 9.919], [8.322, 3.832, 11.825], [1.075, 5.916, 9.345], [8.009, 0.842, 12.058], [4.121, 4.058, 11.978], [1.118, 9.732, 9.585], [8.218, 7.606, 11.237], [4.566, 9.791, 5.527], [4.319, 6.324, 6.187], [6.471, 0.853, 12.449], [2.364, 5.594, 10.338], [6.716, 4.289, 20.859], [9.303, 2.536, 21.957], [4.053, 9.538, 21.95], [5.511, 6.077, 18.162], [9.306, 9.536, 21.955], [8.156, 0.79, 22.383], [5.307, 6.037, 20.374], [2.585, 6.038, 20.57], [1.469, 4.289, 20.861], [4.163, 7.925, 13.552], [6.711, 4.407, 18.702], [5.379, 2.634, 18.281], [9.302, 6.035, 21.956], [5.347, 4.292, 22.334], [3.954, 1.814, 17.337], [1.406, 0.87, 18.755], [0.097, 7.791, 22.323], [6.607, 7.784, 18.784], [1.284, 4.244, 18.802], [1.47, 7.789, 20.853], [9.157, 9.248, 17.618], [8.155, 4.289, 22.385], [5.932, 8.788, 13.096], [0.096, 4.284, 22.331], [1.43, 2.705, 16.861], [9.031, 0.906, 18.924], [9.067, 5.513, 14.497], [2.417, 7.953, 17.101], [9.322, 4.056, 18.052], [6.718, 7.784, 20.855], [1.164, 7.634, 18.669], [2.582, 2.541, 20.573], [9.243, 6.49, 16.846], [3.602, 9.72, 17.288], [1.284, 9.498, 16.422], [0.058, 2.531, 20.375], [-0.065, 2.323, 18.249], [7.837, 6.035, 20.563], [6.26, 0.686, 18.666], [5.304, 2.547, 20.374], [6.72, 0.789, 20.855], [2.582, 9.54, 20.562], [7.931, 7.87, 16.312], [5.346, 0.79, 22.322], [2.256, 0.798, 16.928], [5.324, 9.337, 18.234], [8.156, 7.782, 22.383], [8.149, 4.014, 15.278], [7.832, 2.541, 20.568], [2.906, 7.793, 22.38], [3.092, 4.261, 15.438], [4.053, 2.54, 21.96], [6.642, 9.452, 16.706], [1.467, 0.789, 20.856], [10.014, 0.961, 16.634], [2.906, 0.787, 22.381], [7.867, 7.134, 14.302], [0.055, 9.54, 20.37], [5.347, 7.789, 22.326], [7.946, 0.57, 17.059], [3.54, 3.057, 13.979], [2.906, 4.292, 22.39], [4.055, 6.039, 21.959], [0.097, 5.863, 18.214], [5.305, 9.535, 20.367], [3.162, 7.177, 15.132], [7.085, 2.591, 17.138], [7.653, 0.991, 15.173], [0.062, 6.034, 20.376], [1.732, 5.885, 16.927], [0.096, 0.784, 22.329], [7.829, 9.536, 20.573], [2.569, 1.418, 14.834], [9.2, 4.88, 12.638], [5.597, 10.143, 12.273], [5.307, 2.865, 14.53], [7.024, 2.639, 15.046], [9.528, 9.113, 15.123], [2.55, 4.118, 17.307], [7.848, 3.874, 17.72], [2.055, 5.678, 14.864], [7.109, 7.458, 12.63], [5.631, 6.225, 12.378], [4.09, 7.491, 18.14], [0.882, 10.284, 13.499], [2.158, 4.742, 13.09], [4.235, 4.404, 18.011], [10.24, 9.832, 16.412], [6.41, 6.546, 16.499], [9.583, 9.947, 19.01]]}, "run_times": ["melt and quench of 2 cells with the learned potential PET-MAD, 64 runs (162 atoms): 2,162 to 5,181 s each on 4 vCPUs (AMD EPYC, Intel Xeon).", "r²SCAN relaxation, 127 runs (162 atoms): 99 to 544 s each on 16 vCPUs (AMD EPYC, Intel Xeon).", "HSE06 single point, 4 runs (162 atoms): 390 to 727 s each on 16 vCPUs (AMD EPYC, Intel Xeon)."]}